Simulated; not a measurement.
{"formula": "Ba3SiO5", "space_group": "I4/mcm", "property": "elastic stiffness", "method": {"name": "r²SCAN, from the stresses under strains of about 1% with the atoms relaxed, at 0 K", "program": "dft", "known_error": "In our tests of r²SCAN on semiconductors and insulators without moments, the bulk modulus was typically 6% from the measured one (167 crystals), and the shear modulus 4%, mostly too high (57)."}, "notes": ["The constants are the independent ones, in Voigt's notation, with x along a and y in the plane of a and b.", "The first three moduli are a polycrystal's, as Hill's means of Reuss's and Voigt's bounds, and they give the sound speeds and the Debye temperature. The hydrostatic bulk modulus is a single crystal's, in the limit of zero pressure. The minimum conductivity is Cahill's estimate of what vibrations alone would carry in the same solid fully disordered, at high temperature, and isn't the crystal's.", "An elastically stable crystal can still have unstable vibrations.", "The remaining notes are on the crystal's structure and ground state.", "The gap in r²SCAN is typically 20 to 30% too narrow, by our tests."], "structure": {"cell": {"a": 7.299, "c": 11.274}, "sites": [["Ba", "4a", 0, 0, 0.25], ["Ba", "8h", 0.1825, 0.6825, 0], ["Si", "4b", 0, 0.5, 0.25], ["O", "4c", 0, 0, 0], ["O", "16l", 0.1272, 0.6272, 0.3373]], "relaxed_in": "r²SCAN", "starting_structure": "a measured one from the Crystallography Open Database"}, "values": {"bulk_modulus_GPa": 83.1, "shear_modulus_GPa": 40.0, "young_modulus_GPa": 103, "poisson_ratio": 0.29, "elastically_stable": true, "elastic_constants_GPa": {"C11": 118, "C12": 51.8, "C13": 68.9, "C33": 142, "C44": 51.1, "C66": 40.5}, "density_g_per_cm3": 5.75, "hydrostatic_bulk_modulus_GPa": 82.1, "bulk_modulus_bounds_GPa": [82.1, 84.1], "shear_modulus_bounds_GPa": [38.9, 41.1], "universal_anisotropy_index": 0.3, "bulk_over_shear_modulus": 2.08, "young_moduli_along_x_y_z_GPa": [80.6, 80.6, 85.8], "linear_compressibilities_along_x_y_z_per_TPa": [4.99, 4.99, 2.2], "longitudinal_sound_speed_km_per_s": 4.87, "transverse_sound_speed_km_per_s": 2.64, "mean_sound_speed_km_per_s": 2.94, "debye_temperature_K": 343, "minimum_lattice_thermal_conductivity_W_per_m_K": 0.86}, "ground_state": {"method": "r²SCAN", "program": "dft", "energy_above_hull_meV_per_atom": 0, "magnetic_order": "none"}, "run_times": {"this_property": ["r²SCAN relaxation in a fixed cell for the elastic constants, 5 runs (18 atoms, 75 k-points): from 4 s (1 step) to 31 s (6 steps) on 16 vCPUs (AMD EPYC), summing to 98 s."]}}